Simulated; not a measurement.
{"material": "Sn(100) on PbWO₄(001) (scheelite structure)", "family": "metal films on oxides and halides", "design": {"metal": "Sn(100)", "substrate": "PbWO4(001)"}, "interface": "Sn(100) on PbWO₄(001) (scheelite structure)", "metal_structure": "β-tin", "model": "A clean film on a clean face, at 0 K. It is strained to a common cell with at least six of its atoms to a layer, and never to a smaller one or a multiple of that, even where the two lattices match, so it usually meets the face at many different sites. The work of adhesion is the work to part them, or twice the metal's surface energy if that is less. The contact angle follows from it by the Young–Dupré equation.", "method": "r²SCAN+rVV10 with PAW at 450 eV, in the DFT code. The learned potential PET-MAD searched for the face's reconstruction and the film's placing, and DFT relaxed the lowest that it found, with the ceramic's lower half held and the film's outer layers rigid. There is no dipole correction. Each material's crystal and surface energy, and an insulator's band edges, were calculated once beforehand, and aren't among this design's timed runs.", "check_against_measurements": {"summary": "The work of adhesion was compared with published wetting, mostly read at second hand (Harding 1970, Ogino 1973, Li 1992, Gladkikh 2015, and others). Nearly all is of liquid drops, whose works were divided by 0.78, the median ratio of the liquids' measured tensions to the calculated surface energies. On 46 pairs, changes were 0.73 J/m² off, against 0.84 for predicting none, but changes of substrate alone were no better than predicting none, and Fe, Co and Ni on silica came out about 1 J/m² too low. So the least change is supported only for a change of metal. A single contact angle, fitted to all pairs, does better, at 0.60. Pairs that reacted in the laboratory were left out, though some are allowed here, such as Ti on MgO. The angle was not scored, and the height and the barrier are unchecked. Three pairs that were found later, on Y₂O₃ and BaTiO₃, were missed by 0.4 to 0.6 J/m², and leave those figures nearly as they are. Only 16 of the listed crystals were compared, so the rest are unchecked, as are films of Sb, Bi and compounds.", "properties": {"work of adhesion": {"bar": "missed, with an error in a change of 0.73 J/m² where at most 0.45 was allowed, and 73% of signs right where 80% were needed", "least_change_taken_as_resolved": "0.8 J/m²"}}, "failed": {"a work of adhesion's change between two substrates": "an error in a change of 0.68 J/m², against a bar of 0.45 and 0.60 for predicting no change"}}, "warnings": ["There is no Hubbard U, and no spin unless the metal is a magnet, so electrons that pass to the oxide's cations are poorly described.", "There is no spin–orbit coupling, which weakens the bonds of metallic bismuth, and lowers the conduction edge of a compound of lead or bismuth."], "work_of_adhesion_J_per_m2": 0.37, "work_to_part_J_per_m2": 0.37, "work_to_part_before_sides_relax_J_per_m2": 0.39, "work_to_part_by_PET_MAD_J_per_m2": 0.19, "given_back_as_sides_relax_J_per_m2": {"film": 0.01, "ceramic": 0.02}, "contact_angle_degrees": 113, "metal_surface_energy_J_per_m2": 0.59, "ceramic_surface_energy_mean_of_both_faces_J_per_m2": 0.52, "first_layer_above_highest_ceramic_atom_angstrom": 2.77, "first_layer_to_nearest_ceramic_atom": {"Sn–O": {"least_angstrom": 2.85, "mean_angstrom": 3.25, "film_atoms": 16, "film_atoms_near_the_least": 7, "near_means_within_angstrom": 0.35}, "Sn–Pb": {"least_angstrom": 3.53, "mean_angstrom": 4.22, "film_atoms": 16, "film_atoms_near_the_least": 4, "near_means_within_angstrom": 0.35}, "Sn–W": {"least_angstrom": 4.0, "mean_angstrom": 4.41, "film_atoms": 16, "film_atoms_near_the_least": 5, "near_means_within_angstrom": 0.35}}, "in_the_top_angstrom_of_a_cell_of_the_bare_face": "2 O and 1 Pb", "area_angstrom2": 148.6, "film_principal_strains": [0.039, -0.0339], "angle_as_laid_between_film_shortest_in_plane_bond_and_face_shortest_repeat_degrees": 12.5, "k_mesh": [2, 2, 1], "electron_barrier_with_HSE06_edges_eV": 1.12, "ceramic_HSE06_gap_on_its_mesh_eV": 4.36, "barrier_range_over_the_middle_atoms_eV": 0.38, "barrier_definition": "The bulk's HSE06 conduction edge, lined up on the electrostatic potential at the slab's middle atoms, less the slab's r²SCAN+rVV10 Fermi level. The range is the span of those atoms' line-ups. That span is between single sites of a thin, relaxed slab, and isn't the mean's error. In 173 test designs the innermost atoms alone moved the mean by at most about 0.25 eV.", "bulk_HSE06_and_r2SCAN_edges_seconds_on_16_CPUs": 376, "crystals": ["PbWO₄ is indexed in I41/a, with a = 5.452 Å, c = 11.933 Å, as DFT relaxed it. It started from the Crystallography Open Database's entry 9009813, which PET-MAD relaxed first."], "structure_relaxed_by_PET_MAD": {"cell_angstrom": [[5.452, 10.905, 0.0], [-10.905, 5.452, 0.0], [0.0, 0.0, 33.43]], "elements": ["O", "O", "O", "O", "O", "O", "O", "O", "O", "O", "Pb", "Pb", "Pb", "Pb", "Pb", "W", "W", "W", "W", "W", "O", "O", "O", "O", "O", "O", "O", "O", "O", "O", "O", "O", "O", "O", "O", "O", "O", "O", "O", "O", "Pb", "Pb", "Pb", "Pb", "Pb", "W", "W", "W", "W", "W", "O", "O", "O", "O", "O", "O", "O", "O", "O", "O", "O", "O", "O", "O", "O", "O", "O", "O", "O", "O", "Pb", "Pb", "Pb", "Pb", "Pb", "W", "W", "W", "W", "W", "O", "O", "O", "O", "O", "O", "O", "O", "O", "O", "O", "O", "O", "O", "O", "O", "O", "O", "O", "O", "Pb", "Pb", "Pb", "Pb", "Pb", "W", "W", "W", "W", "W", "O", "O", "O", "O", "O", "O", "O", "O", "O", "O", "Sn", "Sn", "Sn", "Sn", "Sn", "Sn", "Sn", "Sn", "Sn", "Sn", "Sn", "Sn", "Sn", "Sn", "Sn", "Sn", "Sn", "Sn", "Sn", "Sn", "Sn", "Sn", "Sn", "Sn", "Sn", "Sn", "Sn", "Sn", "Sn", "Sn", "Sn", "Sn", "Sn", "Sn", "Sn", "Sn", "Sn", "Sn", "Sn", "Sn", "Sn", "Sn", "Sn", "Sn", "Sn", "Sn", "Sn", "Sn", "Sn", "Sn", "Sn", "Sn", "Sn", "Sn", "Sn", "Sn", "Sn", "Sn", "Sn", "Sn", "Sn", "Sn", "Sn", "Sn"], "positions_angstrom": [[-4.708, 9.562, 5.5], [-4.708, 15.014, 5.5], [0.745, 4.11, 5.5], [0.745, 9.562, 5.5], [-4.708, 4.11, 5.5], [-0.926, 7.258, 5.535], [-0.926, 12.71, 5.535], [-6.378, 7.258, 5.535], [-6.378, 12.71, 5.535], [-0.926, 1.806, 5.535], [-2.641, 5.586, 6.462], [-2.641, 11.039, 6.462], [-8.093, 5.586, 6.462], [-8.093, 11.039, 6.462], [2.811, 11.039, 6.462], [-5.404, 8.331, 6.525], [-5.404, 13.784, 6.525], [0.048, 2.879, 6.525], [0.048, 8.331, 6.525], [-5.404, 2.879, 6.525], [-4.011, 7.398, 7.264], [-4.011, 12.85, 7.264], [-9.463, 7.398, 7.264], [1.441, 7.398, 7.264], [1.441, 12.85, 7.264], [-1.116, 9.194, 7.633], [-6.568, 3.741, 7.633], [-6.568, 9.194, 7.633], [4.336, 9.194, 7.633], [-1.116, 3.741, 7.633], [-1.188, 6.348, 8.341], [-1.188, 11.8, 8.341], [-6.641, 6.348, 8.341], [-6.641, 11.8, 8.341], [-1.188, 0.895, 8.341], [-4.071, 10.192, 8.387], [-4.071, 15.645, 8.387], [1.381, 4.74, 8.387], [1.381, 10.192, 8.387], [-4.071, 4.74, 8.387], [-2.675, 8.217, 9.351], [-2.675, 13.67, 9.351], [-8.127, 8.217, 9.351], [2.777, 8.217, 9.351], [-2.675, 2.765, 9.351], [-5.432, 5.448, 9.331], [-5.432, 10.901, 9.331], [-10.884, 5.448, 9.331], [0.021, 5.448, 9.331], [0.021, 10.901, 9.331], [-4.668, 6.716, 10.332], [-4.668, 12.168, 10.332], [-10.12, 6.716, 10.332], [0.785, 6.716, 10.332], [0.785, 12.168, 10.332], [-0.785, 9.641, 10.332], [-6.237, 4.189, 10.332], [-6.237, 9.641, 10.332], [4.668, 9.641, 10.332], [-0.785, 4.189, 10.332], [-1.974, 6.699, 11.578], [-1.954, 12.15, 11.483], [-7.42, 6.679, 11.527], [-7.44, 12.121, 11.523], [-1.965, 1.218, 11.511], [-3.492, 9.691, 11.481], [-3.472, 15.144, 11.493], [1.96, 4.227, 11.497], [1.96, 9.68, 11.47], [-3.47, 4.225, 11.566], [-5.424, 8.184, 12.317], [-5.427, 13.645, 12.305], [0.018, 2.742, 12.317], [0.026, 8.197, 12.292], [-5.416, 2.737, 12.302], [-2.717, 5.459, 12.598], [-2.714, 10.917, 12.498], [-8.176, 5.452, 12.546], [-8.184, 10.89, 12.544], [2.726, 10.89, 12.52], [-3.981, 6.304, 13.579], [-3.989, 11.762, 13.466], [-9.462, 6.335, 13.472], [1.448, 6.327, 13.498], [1.478, 11.798, 13.475], [-1.414, 10.084, 13.444], [-6.839, 4.648, 13.486], [-6.84, 10.086, 13.457], [4.062, 10.109, 13.46], [-1.414, 4.663, 13.566], [-1.373, 7.364, 14.521], [-1.388, 12.753, 14.379], [-6.854, 7.305, 14.413], [-6.832, 12.774, 14.393], [-1.368, 1.908, 14.472], [-3.984, 9.081, 14.33], [-3.947, 14.597, 14.247], [1.506, 3.708, 14.274], [1.51, 9.163, 14.226], [-3.986, 3.625, 14.412], [-5.526, 5.463, 15.324], [-5.446, 10.961, 15.289], [-10.852, 5.476, 15.3], [0.116, 5.54, 15.325], [0.021, 10.932, 15.262], [-2.699, 8.294, 15.323], [-2.705, 13.682, 15.22], [-8.166, 8.244, 15.253], [2.745, 8.259, 15.214], [-2.728, 2.721, 15.335], [-3.505, 7.254, 16.542], [-3.577, 12.577, 16.27], [-9.044, 7.127, 16.296], [1.867, 7.143, 16.263], [1.916, 12.417, 16.32], [-1.966, 9.562, 16.29], [-7.385, 3.954, 16.285], [-7.387, 9.422, 16.305], [3.506, 9.426, 16.281], [-2.026, 3.843, 16.547], [-3.472, 14.524, 19.206], [-0.714, 19.948, 19.231], [-6.204, 15.882, 19.227], [-3.454, 21.328, 19.241], [-8.9, 17.295, 19.138], [-6.212, 22.74, 19.237], [-11.658, 18.579, 19.192], [-8.978, 23.982, 18.854], [-2.145, 17.259, 19.24], [-4.862, 11.806, 19.234], [-4.886, 18.636, 19.259], [-7.592, 13.169, 19.236], [-7.528, 20.033, 18.838], [-10.307, 14.558, 19.154], [-10.292, 21.287, 19.274], [-13.07, 15.842, 19.164], [-0.596, 16.49, 22.017], [-3.321, 11.026, 22.01], [-3.329, 17.852, 22.049], [-6.051, 12.395, 22.016], [-6.064, 19.223, 22.007], [-8.79, 13.77, 22.014], [-8.758, 20.567, 21.993], [-11.499, 15.124, 21.951], [-2.272, 13.917, 22.005], [0.456, 19.366, 21.998], [-5.006, 15.284, 22.007], [-2.278, 20.732, 22.051], [-7.734, 16.658, 22.005], [-5.014, 22.102, 21.999], [-10.459, 18.005, 21.977], [-7.752, 23.471, 21.98], [-3.16, 14.354, 24.996], [-0.434, 19.806, 24.996], [-5.886, 15.717, 24.996], [-3.16, 21.169, 24.996], [-8.612, 17.08, 24.996], [-5.886, 22.532, 24.996], [-11.338, 18.443, 24.996], [-8.612, 23.895, 24.996], [-2.478, 17.421, 24.996], [-5.204, 11.968, 24.996], [-5.204, 18.784, 24.996], [-7.931, 13.331, 24.996], [-7.931, 20.147, 24.996], [-10.657, 14.694, 24.996], [-10.657, 21.51, 24.996], [-13.383, 16.058, 24.996], [-0.434, 16.398, 27.93], [-3.16, 10.946, 27.93], [-3.16, 17.761, 27.93], [-5.886, 12.309, 27.93], [-5.886, 19.124, 27.93], [-8.612, 13.672, 27.93], [-8.612, 20.488, 27.93], [-11.338, 15.035, 27.93], [-2.478, 14.013, 27.93], [0.248, 19.465, 27.93], [-5.204, 15.376, 27.93], [-2.478, 20.828, 27.93], [-7.931, 16.739, 27.93], [-5.204, 22.191, 27.93], [-10.657, 18.102, 27.93], [-7.931, 23.554, 27.93]]}, "structure_relaxed_by_DFT": {"cell_angstrom": [[5.452, 10.905, 0.0], [-10.905, 5.452, 0.0], [0.0, 0.0, 33.43]], "elements": ["O", "O", "O", "O", "O", "O", "O", "O", "O", "O", "Pb", "Pb", "Pb", "Pb", "Pb", "W", "W", "W", "W", "W", "O", "O", "O", "O", "O", "O", "O", "O", "O", "O", "O", "O", "O", "O", "O", "O", "O", "O", "O", "O", "Pb", "Pb", "Pb", "Pb", "Pb", "W", "W", "W", "W", "W", "O", "O", "O", "O", "O", "O", "O", "O", "O", "O", "O", "O", "O", "O", "O", "O", "O", "O", "O", "O", "Pb", "Pb", "Pb", "Pb", "Pb", "W", "W", "W", "W", "W", "O", "O", "O", "O", "O", "O", "O", "O", "O", "O", "O", "O", "O", "O", "O", "O", "O", "O", "O", "O", "Pb", "Pb", "Pb", "Pb", "Pb", "W", "W", "W", "W", "W", "O", "O", "O", "O", "O", "O", "O", "O", "O", "O", "Sn", "Sn", "Sn", "Sn", "Sn", "Sn", "Sn", "Sn", "Sn", "Sn", "Sn", "Sn", "Sn", "Sn", "Sn", "Sn", "Sn", "Sn", "Sn", "Sn", "Sn", "Sn", "Sn", "Sn", "Sn", "Sn", "Sn", "Sn", "Sn", "Sn", "Sn", "Sn", "Sn", "Sn", "Sn", "Sn", "Sn", "Sn", "Sn", "Sn", "Sn", "Sn", "Sn", "Sn", "Sn", "Sn", "Sn", "Sn", "Sn", "Sn", "Sn", "Sn", "Sn", "Sn", "Sn", "Sn", "Sn", "Sn", "Sn", "Sn", "Sn", "Sn", "Sn", "Sn"], "positions_angstrom": [[-4.708, 9.562, 5.5], [-4.708, 15.014, 5.5], [0.745, 4.11, 5.5], [0.745, 9.562, 5.5], [-4.708, 4.11, 5.5], [-0.926, 7.258, 5.535], [-0.926, 12.71, 5.535], [-6.378, 7.258, 5.535], [-6.378, 12.71, 5.535], [-0.926, 1.806, 5.535], [-2.641, 5.586, 6.462], [-2.641, 11.039, 6.462], [-8.093, 5.586, 6.462], [-8.093, 11.039, 6.462], [2.811, 11.039, 6.462], [-5.404, 8.331, 6.525], [-5.404, 13.784, 6.525], [0.048, 2.879, 6.525], [0.048, 8.331, 6.525], [-5.404, 2.879, 6.525], [-4.011, 7.398, 7.264], [-4.011, 12.85, 7.264], [-9.463, 7.398, 7.264], [1.441, 7.398, 7.264], [1.441, 12.85, 7.264], [-1.116, 9.194, 7.633], [-6.568, 3.741, 7.633], [-6.568, 9.194, 7.633], [4.336, 9.194, 7.633], [-1.116, 3.741, 7.633], [-1.188, 6.348, 8.341], [-1.188, 11.8, 8.341], [-6.641, 6.348, 8.341], [-6.641, 11.8, 8.341], [-1.188, 0.895, 8.341], [-4.071, 10.192, 8.387], [-4.071, 15.645, 8.387], [1.381, 4.74, 8.387], [1.381, 10.192, 8.387], [-4.071, 4.74, 8.387], [-2.675, 8.217, 9.351], [-2.675, 13.67, 9.351], [-8.127, 8.217, 9.351], [2.777, 8.217, 9.351], [-2.675, 2.765, 9.351], [-5.432, 5.448, 9.331], [-5.432, 10.901, 9.331], [-10.884, 5.448, 9.331], [0.021, 5.448, 9.331], [0.021, 10.901, 9.331], [-4.668, 6.716, 10.332], [-4.668, 12.168, 10.332], [-10.12, 6.716, 10.332], [0.785, 6.716, 10.332], [0.785, 12.168, 10.332], [-0.785, 9.641, 10.332], [-6.237, 4.189, 10.332], [-6.237, 9.641, 10.332], [4.668, 9.641, 10.332], [-0.785, 4.189, 10.332], [-1.952, 6.658, 11.448], [-1.963, 12.112, 11.434], [-7.419, 6.664, 11.442], [-7.415, 12.123, 11.435], [-1.967, 1.205, 11.427], [-3.5, 9.694, 11.365], [-3.505, 15.151, 11.345], [1.951, 4.265, 11.354], [1.943, 9.699, 11.353], [-3.507, 4.244, 11.381], [-5.408, 8.202, 12.348], [-5.41, 13.648, 12.324], [0.051, 2.772, 12.336], [0.046, 8.188, 12.338], [-5.4, 2.762, 12.335], [-2.728, 5.432, 12.464], [-2.721, 10.877, 12.452], [-8.188, 5.423, 12.445], [-8.172, 10.886, 12.456], [2.721, 10.878, 12.442], [-3.923, 6.384, 13.432], [-3.93, 11.823, 13.411], [-9.4, 6.372, 13.402], [1.545, 6.396, 13.424], [1.511, 11.828, 13.405], [-1.358, 10.122, 13.38], [-6.829, 4.666, 13.371], [-6.788, 10.142, 13.364], [4.079, 10.107, 13.36], [-1.397, 4.66, 13.408], [-1.276, 7.399, 14.471], [-1.276, 12.832, 14.392], [-6.752, 7.387, 14.447], [-6.732, 12.841, 14.417], [-1.29, 1.906, 14.364], [-3.851, 9.207, 14.037], [-3.858, 14.673, 14.013], [1.635, 3.772, 13.989], [1.58, 9.223, 14.012], [-3.884, 3.752, 14.067], [-5.392, 5.575, 15.343], [-5.394, 11.054, 15.3], [-10.829, 5.573, 15.268], [0.062, 5.63, 15.412], [0.073, 11.031, 15.276], [-2.679, 8.359, 15.142], [-2.661, 13.805, 15.088], [-8.142, 8.358, 15.122], [2.762, 8.343, 15.092], [-2.669, 2.864, 15.097], [-3.642, 7.323, 16.189], [-3.615, 12.754, 16.115], [-9.15, 7.319, 16.127], [1.804, 7.297, 16.13], [1.862, 12.681, 16.124], [-2.025, 9.613, 16.182], [-7.434, 4.122, 16.15], [-7.474, 9.598, 16.174], [3.424, 9.575, 16.143], [-1.971, 4.046, 16.192], [-3.48, 14.535, 19.003], [-0.733, 19.961, 19.034], [-6.206, 15.869, 18.927], [-3.458, 21.328, 18.913], [-8.884, 17.316, 18.975], [-6.15, 22.725, 18.778], [-11.67, 18.567, 18.956], [-8.937, 24.005, 19.068], [-2.12, 17.253, 18.944], [-4.844, 11.819, 18.926], [-4.848, 18.625, 19.002], [-7.568, 13.152, 18.998], [-7.539, 20.04, 19.014], [-10.28, 14.571, 18.969], [-10.325, 21.313, 18.884], [-13.069, 15.825, 18.95], [-0.626, 16.505, 21.64], [-3.36, 11.053, 21.75], [-3.351, 17.875, 21.759], [-6.086, 12.412, 21.694], [-6.092, 19.237, 21.774], [-8.828, 13.793, 21.77], [-8.834, 20.604, 21.77], [-11.543, 15.148, 21.718], [-2.244, 13.904, 21.778], [0.466, 19.372, 21.799], [-4.982, 15.284, 21.697], [-2.284, 20.737, 21.76], [-7.709, 16.644, 21.754], [-5.016, 22.111, 21.562], [-10.441, 17.997, 21.711], [-7.704, 23.455, 21.797], [-3.152, 14.36, 24.698], [-0.426, 19.812, 24.698], [-5.878, 15.723, 24.698], [-3.152, 21.176, 24.698], [-8.604, 17.086, 24.698], [-5.878, 22.539, 24.698], [-11.33, 18.449, 24.698], [-8.604, 23.902, 24.698], [-2.47, 17.427, 24.698], [-5.196, 11.975, 24.698], [-5.196, 18.79, 24.698], [-7.923, 13.338, 24.698], [-7.923, 20.153, 24.698], [-10.649, 14.701, 24.698], [-10.649, 21.516, 24.698], [-13.375, 16.064, 24.698], [-0.426, 16.405, 27.632], [-3.152, 10.952, 27.632], [-3.152, 17.768, 27.632], [-5.878, 12.316, 27.632], [-5.878, 19.131, 27.632], [-8.604, 13.678, 27.632], [-8.604, 20.494, 27.632], [-11.33, 15.042, 27.632], [-2.47, 14.019, 27.632], [0.256, 19.472, 27.632], [-5.196, 15.382, 27.632], [-2.47, 20.835, 27.632], [-7.923, 16.746, 27.632], [-5.196, 22.198, 27.632], [-10.649, 18.109, 27.632], [-7.923, 23.561, 27.632]]}, "run_times": ["search of a film's placings with PET-MAD (184 atoms): 181 s on 16 vCPUs (AMD EPYC).", "r²SCAN+rVV10 relaxation of a slab, 5 runs (64 to 184 atoms): 50 to 1,020 s each on 16 vCPUs (AMD EPYC).", "r²SCAN+rVV10 levels of a slab (184 atoms): 100 s on 16 vCPUs (AMD EPYC)."]}